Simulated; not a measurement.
{"formula": "Sc2Rh2Zn15", "space_group": "R-3m", "property": "plasma frequency and Fermi velocity", "method": {"name": "r²SCAN", "program": "The DFT code and BoltzTraP2 26.3.1", "known_error": "In our tests on 28 metals, its plasma frequencies missed the measured ones by 13% in the median and were mostly too high, most of all in the magnets Fe and FeSn, at 1.7 and 2.6 times the measured."}, "notes": ["BoltzTraP2 interpolated the bands from 4879 irreducible k-points. The sums over the Fermi surface are at 300 K, without spin–orbit coupling. The plasma frequency is Drude's, unscreened. All electrons are taken to have one mean free path λ, which isn't calculated. Correlations that make electrons heavier are left out."], "values": {"plasma_frequency_eV": 3.33, "rms_fermi_velocity_1e5_m_per_s": 4.65, "resistivity_times_mean_free_path_1e-16_ohm_m2": 22.7, "lowest_plasma_frequency_eV": 3.06, "highest_plasma_frequency_eV": 3.81, "resistivity_times_mean_free_path_along_best_axis_1e-16_ohm_m2": 18.8, "resistivity_times_mean_free_path_along_worst_axis_1e-16_ohm_m2": 25.3}, "structure": {"cell": {"a": 8.8, "c": 12.636}, "sites": [["Sc", "6c", 0, 0, 0.3227], ["Rh", "6c", 0, 0, 0.112], ["Zn", "9d", 0.5, 0, 0.5], ["Zn", "18f", 0.2871, 0, 0], ["Zn", "18h", 0.1632, 0.8368, 0.4811]], "relaxed_in": "r²SCAN", "starting_structure": "a calculated one from the Alexandria database"}, "ground_state": {"method": "r²SCAN", "program": "dft", "energy_above_hull_meV_per_atom": 74, "magnetic_order": "none"}, "notes_on_the_results": {"notes": ["The plasma frequency is 3.06 eV in the ab plane and 3.81 along c, with a root mean square of 3.33. On their own k-mesh, these sums have 0.29 states per eV and atom at the Fermi level.", "The resistivity times λ is 25.3 × 10⁻¹⁶ Ω m² in the ab plane and 18.8 along c, with a harmonic mean of 22.7."]}, "run_times": {"this_property": ["r²SCAN single point with band energies, 15 runs (19 atoms, 175 k-points): from 14 s (bands at 98 k-points) to 3.2 min (bands at 897 k-points) on 16 vCPUs, summing to 22 min.", "BoltzTraP2, band interpolation and Boltzmann transport, 5 runs (19 atoms, 7 bands): from 2 s (44 irreducible k-points) to 18 s (1,794 irreducible k-points) on 4 vCPUs (Intel Xeon), summing to 34 s.", "BoltzTraP2, band interpolation and Boltzmann transport (19 atoms, 7 bands, 4,879 irreducible k-points): 78 s on 32 vCPUs (Intel Xeon).", "Together these used 6.6 vCPU-hours."]}}